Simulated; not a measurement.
{"formula": "BaBe2Si2O7", "space_group": "Pmn2_1", "property": "point defect", "of": {"defect": "Ni on Be's site"}, "method": {"name": "HSE06 supercell at one k-point, with the atoms held where r²SCAN left them after a search in PBEsol, and corrected for its size", "program": "VASP 6.6.1, with our DFT code for the band gap and the permittivities, and pydefect 0.10.1 for the correction", "known_error": "Twelve levels of V to Ni in five semiconductors, none an oxide or halide, lay 0.2 eV too near the valence band on average and up to 0.75."}, "notes": ["Charges from +2 to −4 were calculated, in a supercell of 96 atoms whose images lie 9.8 Å apart. There, at one mean-value k-point, away from Γ, VASP relaxed 37 defect structures with PBEsol, and then, with r²SCAN, the best at each charge that the defect held. A relaxation stops, often at its first step in the second functional, once it is predicted to gain under 4 meV more in the first or 8 meV in the second, and that gain is counted. One that runs out of steps may have up to 50 meV left. The size correction (after Kumagai and Oba) uses a static permittivity of 8.7 to 9.5 by axis.", "Where Ni has a partly filled d or f shell, its levels are less sure, since its structures and spins come from semilocal functionals, and a hybrid too can misplace such a shell.", "An electron that might trap itself beside it wasn't sought. Only the nearest neighbours are listed, so longer bonds may be left out.", "The remaining notes are on the crystal's structure and ground state.", "The gap in r²SCAN is typically 20 to 30% too narrow, by our tests."], "caution": "Some of these results are doubtful; see the notes after them.", "values": {"host_band_gap_eV": 7.64, "stable_charges": [1, 0, -1, -2, -3], "transition_levels": [{"charges": "+1/0", "above_valence_band_eV": 1.67, "below_conduction_band_eV": 5.97}, {"charges": "0/-1", "above_valence_band_eV": 5.14, "below_conduction_band_eV": 2.5}, {"charges": "-1/-2", "above_valence_band_eV": 6.34, "below_conduction_band_eV": 1.3}, {"charges": "-2/-3", "above_valence_band_eV": 7.32, "below_conduction_band_eV": 0.31}]}, "structure": {"cell": {"a": 11.648, "b": 4.918, "c": 4.675}, "sites": [["Ba", "2a", 0, 0.2027, 0], ["Be", "4b", 0.2491, 0.8308, 0.007], ["Si", "4b", 0.1285, 0.675, 0.5209], ["O", "2a", 0, 0.7751, 0.4093], ["O", "4b", 0.133, 0.7302, 0.8603], ["O", "4b", 0.1394, 0.3553, 0.4522], ["O", "4b", 0.2231, 0.8663, 0.3579]], "relaxed_in": "r²SCAN", "starting_structure": "a measured one from the Crystallography Open Database"}, "ground_state": {"method": "r²SCAN", "program": "our DFT code", "energy_above_hull_meV_per_atom": 0, "magnetic_order": "none"}, "notes_on_the_results": {"notes": ["VASP then ran HSE06 on seven of the defect's structures and on the perfect cell, with the atoms held. Those are the states that were stable in r²SCAN or might become so, with any other spin that lay lowest in PBEsol but that neither of the two could hold, and the hybrid hasn't tested any other charge. The valence-band top is the perfect cell's highest level, moved by r²SCAN's step from its k-point to the true top, and the gap of 7.6 eV is HSE06's by our DFT code.", "As the Fermi level rises through the gap, the defect's charge goes from +1 to 0, then −1, then −2, then −3. (+1/0) lies 1.67 eV above the valence-band top and 5.97 eV below the conduction-band bottom. (0/−1) lies 5.14 eV above the valence-band top and 2.50 eV below the conduction-band bottom. (−1/−2) lies 6.34 eV above the valence-band top and 1.30 eV below the conduction-band bottom. (−2/−3) lies 7.32 eV above the valence-band top and 0.31 eV below the conduction-band bottom.", "Counting from the valence-band top, the study from r²SCAN's energies, in the same gap, has (+2/+1) at 0.06 eV; (+1/0) at 2.14 eV; (0/−1) at 5.02 eV; (−1/−2) at 5.93 eV; (−2/−4) at 7.50 eV.", "At a charge of 0, with two unpaired electrons and 90% of the atoms' spin on one Ni, it has 4 O at 1.88 to 1.94 Å, where Be had 4 O at 1.59 to 1.68 Å. At a charge of −1, with one unpaired electron and 94% of the atoms' spin on one Ni, it has 3 O at 1.84 to 1.99 Å, where Be had 4 O at 1.59 to 1.68 Å (of which 1 O is now 2.26 Å away), and lies 0.5 Å off the site. At a charge of +1, with three unpaired electrons and 73% of the atoms' spin on one Ni, it has 4 O at 1.79 to 1.85 Å, where Be had 4 O at 1.59 to 1.68 Å. At a charge of −2, it has 2 O at 1.85 Å and 1 Si at 2.19 Å, where Be had 4 O at 1.59 to 1.68 Å (of which 2 O are now 2.27 to 2.31 Å away), and lies 0.7 Å off the site, and one O atom has moved 0.7 Å away from the defect's site. At a charge of −3, with one unpaired electron and 90% of the atoms' spin on one Ni, it has 3 O at 1.99 to 2.31 Å and 1 Si at 2.17 Å, where Be had 4 O at 1.59 to 1.68 Å (of which 1 O is now 2.64 Å away), and lies 0.7 Å off the site, and one O atom has moved 1.7 Å away from the defect's site.", "In r²SCAN another spin lay about as low at a charge of +2. The hybrid may not have been run with that spin, so such a charge may be more stable than it seems here.", "In the study in r²SCAN, the last electron at a charge of −3 is bound hardly more deeply, if at all, than one that traps itself in the perfect crystal, which gains 0.62 eV with its self-interaction avoided. So it may belong or pass to the host, and that charge may not be stable. HSE06 often makes so wide a gap too narrow, by a few tenths of an eV or, in the widest, by over 2 eV, so levels may lie further from one edge or both than is given, and one just inside the true gap may be missed."]}, "run_times": {"this_property": ["Our DFT code, r²SCAN single point (24 atoms, 32 k-points): 13 s on 4 vCPUs (AMD EPYC).", "Our DFT code, HSE06 single point with band energies (24 atoms, 18 k-points, bands at 2 k-points): 61 s on 16 vCPUs (AMD EPYC).", "Our DFT code, r²SCAN single point with band energies (24 atoms, 72 k-points, bands at 4 k-points): 24 s on 4 vCPUs (AMD EPYC).", "Our DFT code, r²SCAN DFPT Γ-point phonons, permittivity and Born charges with their ground state (24 atoms, 32 k-points, further k-points of its own for the field's response): 42 s on 16 vCPUs (AMD EPYC).", "pydefect, finite-size charge corrections, 45 runs: 2 to 4 s each on 4 vCPUs, summing to 1.9 min.", "Its runs, timed or not, include those on the perfect crystal, and the semilocal search for the defect's structures."]}}